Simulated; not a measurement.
{"formula": "SrPtGe3", "space_group": "I4mm", "property": "electron–phonon coupling and superconductivity", "method": {"name": "Harmonic phonons and their coupling to the electrons by linear response in r²SCAN, without spin–orbit coupling, and then the isotropic Eliashberg equations, with an assumed μ* of 0.13, the conventional value (arXiv:cond-mat/9604124), which we take at the phonons' root mean square energy", "program": "dft", "known_error": "In our tests on 39 superconductors it gave 0.3 to 5.5 times the measured transition temperature, and typically 1.3 times, on 20 its λ was typically 1.5 times the value inferred from experiment, and a few metals that hardly superconduct, or don't, got transitions of up to 12 K."}, "notes": ["The mesh of phonons stands for a supercell 13 Å wide. The electrons' smearing of 0.4 eV, with which the phonons were calculated, can hide a weak charge-density wave. For the sums over the Fermi surface, the phonons and their coupling were interpolated onto a much denser mesh.", "Spin–orbit coupling is left out, which may matter with Pt.", "Our own script gets the gap at 0 K, which is Δ and not 2Δ, from the isotropic transition by Mitrović's fit, the coherence length from that gap, and the penetration depth from λ and the plasma energy, as means over directions for a crystal without defects."], "caution": "Some of these results are doubtful; see the notes after them.", "values": {"electron_phonon_coupling_lambda": 0.44, "lambda_by_the_element_that_moves": {"Sr": 0.08, "Pt": 0.09, "Ge": 0.27}, "three_lowest_branches_share_of_lambda_percent": 28, "most_strongly_coupled_share_of_the_zone_that_gives_half_of_lambda_percent": 41, "superconducting_temperature_K": 0.48, "superconducting_temperature_at_other_mu_star_K": {"0.10": 0.99, "0.16": 0.19}, "superconducting_temperature_anisotropic_K": 0.51, "superconducting_temperature_by_mcmillans_formula_K": 0.56, "superconducting_temperature_by_allen_and_dynes_formula_K": 0.57, "superconducting_gap_meV": 0.073, "london_penetration_depth_nm": 50, "coherence_length_nm": 1600, "sommerfeld_coefficient_with_phonon_enhancement_mJ_per_K2_per_mol_of_formula_units": 4.9, "states_of_both_spins_at_fermi_level_per_eV_per_atom": 0.29, "plasma_energy_eV": 4.8, "root_mean_square_fermi_speed_1e6_m_per_s": 0.79, "coupling_weighted_logarithmic_mean_phonon_energy_meV": 14, "coupling_weighted_root_mean_square_phonon_energy_meV": 17, "lambda_times_mean_square_phonon_energy_meV2": 120, "phonon_energy_below_which_half_of_lambda_lies_meV": 14, "highest_phonon_energy_meV": 30}, "measured": ["Measured: superconducting temperature 1 K (BaNiSn3 type, polycrystal, resistivity)."], "structure": {"cell": {"a": 4.504, "c": 10.152}, "sites": [["Sr", "2a", 0, 0, 0], ["Pt", "2a", 0, 0, 0.3534], ["Ge", "2a", 0, 0, 0.5973], ["Ge", "4b", 0, 0.5, 0.244]], "relaxed_in": "r²SCAN", "starting_structure": "a calculated one from the Materials Project"}, "ground_state": {"method": "r²SCAN", "program": "dft", "energy_above_hull_meV_per_atom": 0, "magnetic_order": "none"}, "notes_on_the_results": {"notes": ["The anisotropic transition temperature is from equations that let the gap vary over the Fermi surface, and follow the density of states away from the Fermi level. At a quarter of that temperature, the middle 90% of the states at the Fermi level have gaps of 0.065 to 0.087 meV, a spread of 29% of their mean. With a transition under 1 K, that spread is unsure, and isn't among the values.", "With an eighth of the points on the mesh for the Fermi surface, λ comes out within 1%, and the transition within 0.1 K. The full mesh's density of states is within 3% of the converged one. The phonons' own mesh wasn't refined. At q = (0.5, 0, 0.5) in the reciprocal axes of the cell that is given, where a distortion would double the primitive cell, the phonons are merely interpolated, so an instability there could be missed."]}, "run_times": {"this_property": ["r²SCAN single point, 2 runs (5 atoms): 5 s (75 k-points) and 12 s (864 k-points) on 4 vCPUs (AMD EPYC).", "r²SCAN relaxation (5 atoms, 400 k-points, 2 steps): 13 s on 4 vCPUs (AMD EPYC).", "r²SCAN DFPT electron–phonon coupling with its ground state, Boltzmann resistivity and Eliashberg equations (5 atoms, 432 k-points, 16-point q-mesh, 8,192-point fine k- and q-mesh): 22 min on 60 vCPUs (Intel Xeon).", "Together these used 22 vCPU-hours."]}}